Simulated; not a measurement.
{"formula": "Y10Ga3Te3", "space_group": "P-62m", "property": "Bader charges", "method": {"name": "r²SCAN, with Bader's analysis of the density", "program": "our DFT code", "known_error": "In our tests on over 100 crystals, our DFT code's and VASP's mean charges of an element differed by 0.01 e in the median, and by about 0.3 e at most, in perchlorates, where our DFT code's match a calculation with all the electrons."}, "notes": ["Sites are numbered by element in the order of the structure's list, and are given only where an element's atoms differ by 0.05 e or more.", "A Bader charge is not an oxidation state: in a salt it's usually smaller, and in an alloy it also counts how the atoms share the space.", "Our own script averages the atoms' charges, and gives any maximum of the density on a bond between two like atoms of a non-metal or metalloid to those atoms.", "Electrons between the atoms, as in an electride, count as an atom's unless the density has a maximum there.", "The values leave out spin–orbit coupling."], "structure": {"cell": {"a": 8.789, "c": 6.399}, "sites": [["Y", "3f", 0.2419, 0, 0], ["Y", "3g", 0.7562, 0, 0.5], ["Y", "4h", "1/3", "2/3", 0.2419], ["Ga", "3f", 0.6101, 0, 0], ["Te", "3g", 0.3919, 0, 0.5]], "relaxed_in": "r²SCAN", "starting_structure": "a calculated one from the Alexandria database"}, "values": {"mean_charges_e": {"Y": 1.25, "Ga": -2.32, "Te": -1.84}, "charges_of_unlike_sites_e": {"Y1": 1.36, "Y2": 1.05, "Y3": 1.32}, "mean_basin_volumes_Å3": {"Y": 20.4, "Ga": 36.4, "Te": 38.1}}, "ground_state": {"method": "r²SCAN", "program": "our DFT code", "energy_above_hull_meV_per_atom": 36, "magnetic_order": "none"}, "run_times": {"this_property": ["Our DFT code, r²SCAN single point with Bader charges (16 atoms, 288 k-points): 80 s on 4 vCPUs (AMD EPYC)."]}}